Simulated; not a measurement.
{"formula": "Fr2CrCl5·4H2O", "space_group": "C2/c", "property": "orbital make-up of the electronic states", "method": {"name": "r²SCAN+U (U = 1 eV on Cr), with Löwdin's projections of the states", "program": "our DFT code", "known_error": "In our tests on eleven compounds of Cr to Ni, VASP's U, which acts on other orbitals than our DFT code's, gave the d states 1 to 9 points more of the valence edge, in one made the lowest empty state another band's, and moved the d states' centre up by up to 0.4 eV and the anion's p down by up to 0.6 in the five where those were compared, while another choice of orbitals often changes a share by 10 to 60% of itself."}, "notes": ["Our DFT code projects the states on free atoms' orbitals, made orthogonal by Löwdin's method, and our own script averages over energy, so counts and shares are approximate.", "A shell's centre is the mean energy of the middle 80% of its filled states, over all its element's atoms, and its marks are the means around their 10% and 90% points. Its count includes its share of the bonds, so a formally empty shell has one too.", "What a shell has below the lowest energy that is counted, as in the 2s bands of N, O and F, is left out, so its count can be short.", "Energies are from the valence-band top, and states are counted down to −12 eV. A shell may have gaps between its marks, so its centre is a mean and needn't be a level. Weight in a distant band can pull a mark far out, and the centre too.", "The U lowers the filled states of the shell that it acts on and raises the empty ones, so these figures depend on its size.", "The shares of the highest filled and the lowest empty state are means over any states that are degenerate with them. Those within 0.3 eV can differ, since a flatter band nearby can outweigh that state.", "The rest of the states lies in shells that aren't named, such as most elements' outer s, or in no orbital, as between the atoms. Most metals' empty p shells aren't projected on, so their neighbours' counts and shares take in part of that weight.", "The values leave out spin–orbit coupling.", "The remaining notes are on the crystal's structure and ground state.", "Nearly all the compounds of Fr from which the hull is built are copies of like elements' compounds, so a missing competing phase is likelier than usual.", "In our tests on five chlorides and bromides, the gap in r²SCAN with a U was up to 1.5 eV too narrow.", "r²SCAN+U can choose the wrong magnetic order, or give one to a crystal that really has none."], "caution": "The crystal's structure or ground state is in some doubt; see the notes after the results.", "values": {"filled_shells": {"Cr 3d": {"electrons_per_atom": 4.1, "centre_eV": -1.89, "lower_mark_eV": -5.1, "upper_mark_eV": -0.1}, "O 2p": {"electrons_per_atom": 5.0, "centre_eV": -4.82, "lower_mark_eV": -7.8, "upper_mark_eV": -1.7}, "H 1s": {"electrons_per_atom": 0.4, "centre_eV": -7.13, "lower_mark_eV": -7.9, "upper_mark_eV": -2.8}, "Cl 3p": {"electrons_per_atom": 5.7, "centre_eV": -0.89, "lower_mark_eV": -2.2, "upper_mark_eV": -0.3}}, "shares_within_0.3_eV_of_the_valence_band_top_percent": {"Cl 3p": 64, "Cr 3d": 27, "O 2p": 5, "the rest": 3}, "shares_within_0.3_eV_of_the_conduction_band_bottom_percent": {"Cr 3d": 62, "Cl 3p": 23, "O 2p": 6, "H 1s": 1, "the rest": 8}, "shares_of_the_highest_filled_state_percent": {"Cl 3p": 69, "Cr 3d": 27, "O 2p": 1, "the rest": 3}, "shares_of_the_lowest_empty_state_percent": {"Cr 3d": 62, "Cl 3p": 22, "O 2p": 5, "H 1s": 1, "the rest": 9}, "other_spins_edge_below_the_valence_band_top_eV": 0.22, "other_spins_edge_above_the_conduction_band_bottom_eV": 0.94, "top_and_bottom_have_opposite_spins": false}, "structure": {"cell": {"a": 19.779, "b": 6.116, "c": 14.239, "beta": 119.14}, "sites": [["Fr", "8f", 0.2021, 0.5111, 0.3289], ["Cr", "4a", 0, 0, 0], ["O", "8f", 0.0296, 0.2866, 0.9634], ["O", "8f", 0.0619, 0.1544, 0.4422], ["H", "8f", 0.0327, 0.235, 0.3746], ["H", "8f", 0.0132, 0.3226, 0.8882], ["H", "8f", 0.1026, 0.2569, 0.4915], ["H", "8f", 0.0834, 0.3403, 0.0059], ["Cl", "4e", 0, 0.4892, 0.25], ["Cl", "8f", 0.1076, 0.0106, 0.1693], ["Cl", "8f", 0.1869, 0.5093, 0.0683]], "relaxed_in": "r²SCAN+U (U = 1 eV on Cr)", "starting_structure": "a guess, made by putting other elements into another crystal's structure, with its cell estimated from like compounds, by learned potentials and a fit to DFT's volumes"}, "ground_state": {"method": "r²SCAN+U", "program": "our DFT code", "energy_above_hull_meV_per_atom": 0, "magnetic_order": "ferromagnetic", "kind_of_order_is_decided_in_this_method": false}, "notes_on_the_results": {"notes": ["The remaining notes are on the crystal's structure and ground state.", "The crystal's relaxation moved far from the starting structure.", "The magnetic order is undecided, since the lowest states are too close to rank with confidence.", "The gap depends on the order: in r²SCAN+U and on the same k-points, another state, with opposed spins and no net moment, has a gap that is 0.10 eV wider."]}, "run_times": {"this_property": ["Our DFT code, r²SCAN+U single point with density of states (40 atoms, 5×5×5 k-mesh, 10×10×10 k-mesh for the density of states, spin-polarised): 15 min on 16 vCPUs (Intel Xeon)."]}}